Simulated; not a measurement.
{"material": "TiRu on Ge(001)", "family": "metallic compounds on silicon and germanium", "design": {"semiconductor": "Ge", "face": "(001)", "contact": "TiRu"}, "name": "TiRu on Ge(001)", "semiconductor": "Ge", "semiconductor_face": "(001)", "contact": "TiRu", "contact_structure": "relaxed from COD 1537946", "contact_space_group": "Pm-3m", "spin": "none, so any magnetic order is left out", "terminating_element": null, "segregated_element": null, "method": "Periodic cells of alternating semiconductor and contact, each with two interfaces and its own orientation of the contact, which takes the strain. The learned potential PET-MAD chose each cell's endings and arrangement. Our DFT code then relaxed all but the semiconductor's middle in r²SCAN (PAW, 480 eV). A barrier joins r²SCAN's Fermi level to the bulk's HSE06 band edges through the electrostatic potential in that middle, with spin–orbit coupling in the valence edge. It and the interface energy are means of the cell's two interfaces. The interface energy is against the bulk semiconductor and the strained contact, whose strain energy is the learned potential's, at the chemical potentials given, which are in the middle of any range that is left free, and against the pure element for any added atoms. That with no reservoir has each cell at the potentials that favour it least, of those that the two crystals allow. A relaxation has settled once its forces are under 0.12 eV/Å and the next step promises under 0.03 eV, or once they are under 0.35 eV/Å and two steps have gained under 0.03 eV.", "check_against_measurements": {"summary": "This method failed its comparison with measurements on such contacts. Against published barriers of 12 compound contacts on Si and Ge, half of them sputtered nitrides and most with one reading, it was 0.30 eV off (root mean square). The difference between two contacts was 0.36 eV off, which is worse than the 0.26 eV of predicting none, and had the right sign in only 7 of 18 pairs that differ by 0.2 eV or more. Three of the nitrides, including the worst miss, had an amorphous layer at the interface, which the calculation lacks, but it fails without them too. SiGe and interface energies are unchecked. So these values are this method's, and aren't known to be a real contact's.", "properties": {}}, "known_limit": "In the comparison with measurements, six of the seven contacts on Ge whose electron barriers were calculated under 0.35 eV measure 0.49 to 0.60 eV. So a low calculated electron barrier on Ge, or a high one for holes, is probably not a real contact's.", "notes": ["every interface is clean and at 0 K; the search lets the outer 3 to 4 Å of each crystal mix, which for a reactive metal can take up most or all of the contact, as that may be only 11 Å thick", "the search is short and can miss the lowest arrangement, and the barriers have no image lowering or band bending", "the k-mesh is shifted to leave out the zone's centre, so states at a band's very edge aren't sampled; a negative barrier means that the Fermi level lies in the band, and its size is rough", "VASP supplied the band edges' small steps from the k-mesh to the true extrema, and the spin–orbit shift"], "caution": "Some of these results are doubtful; see the notes after them.", "electron_barrier_eV": 0.55, "hole_barrier_eV": 0.1, "hse06_band_gap_eV": 0.65, "interface_energy_J_per_m2": 1.3, "interface_energy_with_no_reservoir_J_per_m2": 1.68, "values_are": "means over the cells", "cells_without_a_result": 0, "barrier_standard_error_eV": 0.07, "barrier_standard_error_is": "from the 0.14 eV by which such a contact's cells usually scatter", "chemical_potentials_against_the_elements_eV": {"Ge": 0.0, "Ti": -0.85, "Ru": -0.85}, "cells": [{"contact_face": "(100)", "contact_strains_percent": [-2.4, -2.4], "area_angstrom2": 80.5, "formula": "Ge89Ru36Ti40", "electron_barrier_eV": 0.64, "hole_barrier_eV": 0.01, "interface_energy_J_per_m2": 1.13, "rough_electron_barriers_at_the_semiconductors_upper_and_lower_faces_from_the_field_in_its_middle_eV": [0.8, 0.48], "k_mesh": [4, 4, 1], "largest_force_eV_per_angstrom": 0.15, "relaxation_settled": true, "thickest_mixed_layer_angstrom": 0.4, "contact_atoms": 76, "contact_atoms_over_3.6_angstrom_from_the_semiconductors": 40, "structure_from_the_learned_potential": {"lattice_angstrom": [[4.013, 8.027, 0.0], [-8.027, 4.013, 0.0], [2.148, 3.874, 38.531]], "species": ["Ti", "Ti", "Ti", "Ti", "Ti", "Ti", "Ti", "Ti", "Ti", "Ru", "Ru", "Ru", "Ru", "Ru", "Ru", "Ru", "Ru", "Ru", "Ge", "Ge", "Ti", "Ti", "Ti", "Ti", "Ti", "Ti", "Ti", "Ge", "Ge", "Ge", "Ge", "Ge", "Ge", "Ge", "Ge", "Ge", "Ge", "Ge", "Ge", "Ge", "Ge", "Ge", "Ge", "Ge", "Ge", "Ge", "Ge", "Ge", "Ge", "Ge", "Ge", "Ge", "Ge", "Ge", "Ge", "Ge", "Ge", "Ge", "Ge", "Ge", "Ge", "Ge", "Ge", "Ge", "Ge", "Ge", "Ge", "Ge", "Ge", "Ge", "Ge", "Ge", "Ge", "Ge", "Ge", "Ge", "Ge", "Ge", "Ge", "Ge", "Ge", "Ge", "Ge", "Ge", "Ge", "Ge", "Ge", "Ge", "Ge", "Ge", "Ge", "Ge", "Ge", "Ge", "Ge", "Ge", "Ge", "Ge", "Ge", "Ge", "Ge", "Ge", "Ge", "Ge", "Ge", "Ge", "Ge", "Ge", "Ge", "Ge", "Ge", "Ti", "Ti", "Ti", "Ti", "Ti", "Ti", "Ge", "Ge", "Ge", "Ru", "Ru", "Ru", "Ru", "Ru", "Ru", "Ru", "Ru", "Ru", "Ti", "Ti", "Ti", "Ti", "Ti", "Ti", "Ti", "Ti", "Ti", "Ru", "Ru", "Ru", "Ru", "Ru", "Ru", "Ru", "Ru", "Ru", "Ti", "Ti", "Ti", "Ti", "Ti", "Ti", "Ti", "Ti", "Ti", "Ru", "Ru", "Ru", "Ru", "Ru", "Ru", "Ru", "Ru", "Ru"], "cartesian_positions_angstrom": [[-2.941, 6.849, -15.36], [-6.964, 5.515, -15.344], [-5.627, 8.203, -15.344], [-1.61, 9.536, -15.322], [-0.258, 5.514, -15.32], [-4.288, 10.881, -15.311], [-1.614, 2.839, -15.29], [-4.282, 4.168, -15.283], [1.067, 8.202, -15.263], [-4.97, 6.208, -13.88], [-3.654, 8.886, -13.808], [-6.293, 3.519, -13.779], [0.436, 3.507, -13.762], [-0.917, 7.491, -13.76], [-0.959, 0.817, -13.742], [-2.269, 4.848, -13.731], [1.77, 6.175, -13.733], [-3.624, 2.177, -13.625], [-3.041, 6.922, -12.407], [-7.002, 5.512, -12.344], [-1.742, 9.383, -12.257], [-0.042, 5.452, -12.186], [-1.496, 2.798, -12.174], [-4.169, 10.896, -12.1], [-4.438, 4.522, -12.045], [-5.538, 7.971, -12.01], [1.075, 8.097, -12.012], [-3.84, 2.288, -10.906], [-2.185, 4.935, -10.718], [-1.147, 7.259, -10.648], [2.059, 6.012, -10.331], [-5.674, 5.961, -10.074], [-2.306, 10.343, -9.918], [-1.667, 1.796, -9.783], [2.023, 4.048, -8.746], [-1.98, 8.279, -8.559], [1.984, 7.793, -8.526], [-2.026, 3.873, -8.476], [-6.076, 4.191, -8.44], [-4.031, 8.003, -7.208], [0.039, 4.026, -7.184], [-0.011, 8.052, -7.098], [-4.032, 4.008, -7.073], [3.956, 8.015, -7.05], [0.003, 10.038, -5.658], [-4.011, 6.032, -5.698], [-4.006, 9.988, -5.693], [-0.006, 2.036, -5.69], [-0.002, 6.018, -5.706], [2.007, 6.02, -4.257], [-2.007, 2.007, -4.257], [-2.007, 6.02, -4.257], [-2.007, 10.033, -4.257], [-6.02, 6.02, -4.257], [2.007, 8.027, -2.838], [-2.007, 4.013, -2.838], [-2.007, 8.027, -2.838], [-6.02, 4.013, -2.838], [-6.02, 8.027, -2.838], [-4.013, 8.027, -1.419], [0.0, 0.0, -1.419], [0.0, 4.013, -1.419], [0.0, 8.027, -1.419], [-4.013, 4.013, -1.419], [-4.013, 10.033, 0.0], [0.0, 2.007, 0.0], [0.0, 6.02, 0.0], [0.0, 10.033, 0.0], [-4.013, 6.02, 0.0], [-2.007, 6.02, 1.419], [-2.007, 10.033, 1.419], [-6.02, 6.02, 1.419], [2.007, 6.02, 1.419], [-2.007, 2.007, 1.419], [-2.007, 8.027, 2.838], [-6.02, 4.013, 2.838], [-6.02, 8.027, 2.838], [2.007, 8.027, 2.838], [-2.007, 4.013, 2.838], [0.0, 4.013, 4.257], [0.0, 8.027, 4.257], [-4.013, 4.013, 4.257], [-4.013, 8.027, 4.257], [0.0, 0.0, 4.257], [-0.008, 6.019, 5.682], [-0.007, 10.032, 5.678], [-4.014, 6.031, 5.694], [-4.038, 10.03, 5.689], [0.023, 1.999, 5.689], [-1.999, 1.923, 7.075], [-2.006, 6.064, 7.109], [-2.026, 10.096, 7.096], [1.981, 5.941, 7.132], [-6.005, 6.058, 7.163], [-1.958, 3.971, 8.396], [-2.033, 8.116, 8.527], [1.945, 7.932, 8.53], [-6.005, 4.052, 8.571], [1.96, 4.006, 8.698], [-3.89, 3.957, 9.862], [-0.042, 0.027, 9.948], [-0.064, 8.021, 9.997], [-0.143, 3.984, 10.057], [-3.979, 8.084, 10.07], [-3.361, 5.962, 11.214], [-3.537, 2.006, 11.384], [-0.613, 6.008, 11.426], [-0.697, 1.931, 11.438], [-3.612, 10.176, 11.502], [-5.367, 4.88, 12.507], [2.301, 7.26, 12.598], [-2.121, 1.573, 13.669], [-7.534, 4.206, 13.708], [-4.928, 2.54, 13.741], [-4.698, 9.25, 13.827], [0.234, 6.625, 13.837], [-3.216, 5.476, 13.855], [-0.864, 4.053, 14.035], [-6.066, 6.765, 14.049], [-2.137, 8.048, 14.058], [2.538, 7.368, 15.3], [-5.452, 4.688, 15.371], [-0.123, 2.027, 15.411], [1.2, 4.708, 15.434], [-0.131, 8.726, 15.442], [-2.83, 10.075, 15.441], [-2.84, 3.382, 15.458], [-4.108, 7.362, 15.533], [-1.47, 6.043, 15.604], [-7.498, 4.046, 16.926], [-2.139, 1.359, 16.933], [-4.816, 2.697, 16.963], [-4.814, 9.404, 16.977], [0.556, 6.718, 16.993], [-6.145, 6.706, 16.993], [-0.797, 4.026, 17.02], [-3.479, 5.36, 17.033], [-2.13, 8.063, 17.041], [-4.144, 7.381, 18.579], [-1.461, 6.04, 18.613], [1.212, 4.706, 18.557], [-5.481, 4.706, 18.537], [-2.803, 3.364, 18.563], [-0.128, 2.032, 18.546], [-2.808, 10.064, 18.551], [-0.124, 8.721, 18.565], [2.544, 7.385, 18.523], [-3.472, 5.375, 20.118], [-0.796, 4.037, 20.127], [-6.151, 6.717, 20.104], [-4.812, 2.7, 20.084], [-2.134, 1.364, 20.088], [-7.488, 4.04, 20.073], [-2.136, 8.054, 20.124], [0.542, 6.715, 20.114], [-4.811, 9.393, 20.09], [-4.141, 7.385, 21.657], [-1.466, 6.048, 21.7], [1.206, 4.71, 21.657], [-5.482, 4.708, 21.638], [-2.802, 3.366, 21.655], [-0.127, 2.031, 21.654], [-2.803, 10.06, 21.626], [-0.126, 8.719, 21.664], [2.547, 7.386, 21.645]]}, "structure_relaxed_in_r2scan": {"lattice_angstrom": [[4.013, 8.027, 0.0], [-8.027, 4.013, 0.0], [2.125, 3.839, 38.538]], "species": ["Ti", "Ti", "Ti", "Ti", "Ti", "Ti", "Ti", "Ti", "Ti", "Ru", "Ru", "Ru", "Ru", "Ru", "Ru", "Ru", "Ru", "Ru", "Ge", "Ge", "Ti", "Ti", "Ti", "Ti", "Ti", "Ti", "Ti", "Ge", "Ge", "Ge", "Ge", "Ge", "Ge", "Ge", "Ge", "Ge", "Ge", "Ge", "Ge", "Ge", "Ge", "Ge", "Ge", "Ge", "Ge", "Ge", "Ge", "Ge", "Ge", "Ge", "Ge", "Ge", "Ge", "Ge", "Ge", "Ge", "Ge", "Ge", "Ge", "Ge", "Ge", "Ge", "Ge", "Ge", "Ge", "Ge", "Ge", "Ge", "Ge", "Ge", "Ge", "Ge", "Ge", "Ge", "Ge", "Ge", "Ge", "Ge", "Ge", "Ge", "Ge", "Ge", "Ge", "Ge", "Ge", "Ge", "Ge", "Ge", "Ge", "Ge", "Ge", "Ge", "Ge", "Ge", "Ge", "Ge", "Ge", "Ge", "Ge", "Ge", "Ge", "Ge", "Ge", "Ge", "Ge", "Ge", "Ge", "Ge", "Ge", "Ge", "Ge", "Ti", "Ti", "Ti", "Ti", "Ti", "Ti", "Ge", "Ge", "Ge", "Ru", "Ru", "Ru", "Ru", "Ru", "Ru", "Ru", "Ru", "Ru", "Ti", "Ti", "Ti", "Ti", "Ti", "Ti", "Ti", "Ti", "Ti", "Ru", "Ru", "Ru", "Ru", "Ru", "Ru", "Ru", "Ru", "Ru", "Ti", "Ti", "Ti", "Ti", "Ti", "Ti", "Ti", "Ti", "Ti", "Ru", "Ru", "Ru", "Ru", "Ru", "Ru", "Ru", "Ru", "Ru"], "cartesian_positions_angstrom": [[-2.907, 6.857, -15.338], [-6.937, 5.513, -15.328], [-5.601, 8.217, -15.365], [-1.572, 9.534, -15.325], [-0.232, 5.523, -15.344], [-4.261, 10.884, -15.32], [-1.588, 2.836, -15.294], [-4.248, 4.163, -15.292], [1.099, 8.204, -15.282], [-4.942, 6.219, -13.863], [-3.643, 8.882, -13.814], [-6.259, 3.509, -13.766], [0.463, 3.528, -13.77], [-0.896, 7.495, -13.807], [-0.91, 0.811, -13.76], [-2.253, 4.855, -13.779], [1.783, 6.177, -13.752], [-3.59, 2.176, -13.654], [-2.99, 6.902, -12.336], [-6.954, 5.54, -12.32], [-1.723, 9.386, -12.291], [-0.154, 5.473, -12.246], [-1.462, 2.781, -12.189], [-4.169, 10.907, -12.104], [-4.372, 4.496, -12.092], [-5.547, 8.102, -12.085], [1.097, 8.055, -12.066], [-3.816, 2.249, -10.874], [-2.068, 4.818, -10.61], [-1.056, 7.229, -10.562], [2.08, 6.063, -10.252], [-5.578, 5.935, -10.082], [-2.325, 10.328, -9.923], [-1.631, 1.846, -9.756], [1.976, 4.029, -8.761], [-1.975, 8.285, -8.546], [2.015, 7.845, -8.474], [-2.08, 3.861, -8.371], [-6.096, 4.184, -8.428], [-4.05, 7.99, -7.226], [0.022, 4.036, -7.155], [-0.01, 8.054, -7.084], [-4.081, 4.016, -7.022], [3.975, 8.014, -7.011], [0.001, 10.031, -5.641], [-4.023, 6.046, -5.681], [-4.005, 9.972, -5.692], [-0.006, 2.039, -5.673], [0.0, 6.026, -5.689], [2.007, 6.02, -4.257], [-2.007, 2.007, -4.257], [-2.007, 6.02, -4.257], [-2.007, 10.033, -4.257], [-6.02, 6.02, -4.257], [2.007, 8.027, -2.838], [-2.007, 4.013, -2.838], [-2.007, 8.027, -2.838], [-6.02, 4.013, -2.838], [-6.02, 8.027, -2.838], [-4.013, 8.027, -1.419], [0.0, 0.0, -1.419], [0.0, 4.013, -1.419], [0.0, 8.027, -1.419], [-4.013, 4.013, -1.419], [-4.013, 10.033, 0.0], [0.0, 2.007, 0.0], [0.0, 6.02, 0.0], [0.0, 10.033, 0.0], [-4.013, 6.02, 0.0], [-2.007, 6.02, 1.419], [-2.007, 10.033, 1.419], [-6.02, 6.02, 1.419], [2.007, 6.02, 1.419], [-2.007, 2.007, 1.419], [-2.007, 8.027, 2.838], [-6.02, 4.013, 2.838], [-6.02, 8.027, 2.838], [2.007, 8.027, 2.838], [-2.007, 4.013, 2.838], [0.0, 4.013, 4.257], [0.0, 8.027, 4.257], [-4.013, 4.013, 4.257], [-4.013, 8.027, 4.257], [0.0, 0.0, 4.257], [-0.004, 6.025, 5.676], [-0.006, 10.035, 5.672], [-4.015, 6.037, 5.685], [-4.038, 10.033, 5.678], [0.026, 2.0, 5.68], [-1.994, 1.954, 7.064], [-2.007, 6.085, 7.092], [-2.031, 10.104, 7.077], [1.984, 5.963, 7.122], [-6.002, 6.072, 7.143], [-1.942, 4.004, 8.38], [-2.044, 8.14, 8.511], [1.959, 7.962, 8.508], [-6.001, 4.067, 8.538], [1.957, 4.02, 8.674], [-3.883, 3.976, 9.826], [-0.03, 0.093, 9.925], [-0.06, 8.082, 9.944], [-0.135, 4.022, 10.052], [-3.996, 8.107, 10.069], [-3.327, 5.984, 11.196], [-3.549, 2.038, 11.358], [-0.588, 6.077, 11.368], [-0.756, 1.982, 11.411], [-3.615, 10.245, 11.489], [-5.346, 4.853, 12.438], [2.266, 7.197, 12.56], [-2.115, 1.528, 13.647], [-7.515, 4.165, 13.694], [-4.935, 2.503, 13.726], [-4.653, 9.225, 13.839], [0.234, 6.555, 13.834], [-3.244, 5.463, 13.899], [-0.853, 4.008, 14.008], [-6.064, 6.702, 14.035], [-2.124, 8.0, 14.018], [2.552, 7.328, 15.301], [-5.447, 4.647, 15.386], [-0.119, 1.991, 15.41], [1.21, 4.648, 15.397], [-0.122, 8.696, 15.425], [-2.817, 10.031, 15.433], [-2.84, 3.345, 15.434], [-4.104, 7.33, 15.532], [-1.469, 6.006, 15.592], [-7.496, 4.003, 16.917], [-2.128, 1.322, 16.922], [-4.808, 2.668, 16.955], [-4.806, 9.378, 16.977], [0.575, 6.694, 16.983], [-6.142, 6.655, 16.975], [-0.785, 3.981, 17.001], [-3.474, 5.317, 17.046], [-2.111, 8.042, 17.016], [-4.138, 7.354, 18.564], [-1.452, 6.01, 18.592], [1.22, 4.674, 18.54], [-5.479, 4.668, 18.532], [-2.795, 3.326, 18.552], [-0.122, 1.993, 18.545], [-2.799, 10.034, 18.547], [-0.115, 8.689, 18.558], [2.553, 7.354, 18.513], [-3.466, 5.344, 20.117], [-0.79, 4.006, 20.112], [-6.14, 6.683, 20.095], [-4.806, 2.664, 20.094], [-2.127, 1.33, 20.08], [-7.481, 4.007, 20.076], [-2.13, 8.02, 20.112], [0.546, 6.679, 20.107], [-4.805, 9.359, 20.098], [-4.135, 7.353, 21.656], [-1.458, 6.011, 21.691], [1.211, 4.677, 21.645], [-5.476, 4.676, 21.639], [-2.798, 3.338, 21.644], [-0.124, 2.006, 21.647], [-2.796, 10.027, 21.639], [-0.12, 8.684, 21.663], [2.548, 7.348, 21.64]]}}, {"contact_face": "(110)", "contact_strains_percent": [3.5, -2.4], "area_angstrom2": 80.5, "formula": "Ge78Ru39Ti45", "electron_barrier_eV": 0.37, "hole_barrier_eV": 0.29, "interface_energy_J_per_m2": 1.41, "depth_of_the_deepest_atom_whose_bonding_differs_from_the_bulks_angstrom": 7.1, "k_mesh": [4, 4, 1], "largest_force_eV_per_angstrom": 0.098, "relaxation_settled": true, "thickest_mixed_layer_angstrom": 4.2, "contact_atoms": 84, "contact_atoms_over_3.6_angstrom_from_the_semiconductors": 49, "structure_from_the_learned_potential": {"lattice_angstrom": [[4.013, 8.027, 0.0], [-8.027, 4.013, 0.0], [-3.695, -1.129, 36.664]], "species": ["Ti", "Ti", "Ti", "Ti", "Ti", "Ti", "Ru", "Ru", "Ru", "Ru", "Ru", "Ru", "Ru", "Ru", "Ru", "Ti", "Ti", "Ge", "Ru", "Ti", "Ti", "Ti", "Ti", "Ge", "Ge", "Ge", "Ti", "Ge", "Ge", "Ge", "Ge", "Ge", "Ge", "Ge", "Ge", "Ge", "Ge", "Ge", "Ge", "Ge", "Ge", "Ge", "Ge", "Ge", "Ge", "Ge", "Ge", "Ge", "Ge", "Ge", "Ge", "Ge", "Ge", "Ge", "Ge", "Ge", "Ge", "Ge", "Ge", "Ge", "Ge", "Ge", "Ge", "Ge", "Ge", "Ge", "Ge", "Ge", "Ge", "Ge", "Ge", "Ge", "Ge", "Ge", "Ge", "Ge", "Ge", "Ge", "Ge", "Ge", "Ge", "Ge", "Ge", "Ge", "Ge", "Ge", "Ti", "Ge", "Ge", "Ge", "Ge", "Ge", "Ge", "Ge", "Ti", "Ge", "Ge", "Ge", "Ge", "Ge", "Ge", "Ge", "Ti", "Ti", "Ti", "Ti", "Ti", "Ru", "Ru", "Ru", "Ti", "Ge", "Ru", "Ru", "Ru", "Ru", "Ru", "Ru", "Ru", "Ru", "Ti", "Ti", "Ti", "Ti", "Ti", "Ti", "Ru", "Ru", "Ru", "Ru", "Ru", "Ru", "Ti", "Ti", "Ti", "Ti", "Ti", "Ti", "Ru", "Ru", "Ru", "Ru", "Ru", "Ru", "Ti", "Ti", "Ti", "Ti", "Ti", "Ti", "Ru", "Ru", "Ru", "Ru", "Ru", "Ru", "Ti", "Ti", "Ti", "Ti", "Ti", "Ti"], "cartesian_positions_angstrom": [[-6.541, 3.421, -14.566], [-4.562, 7.43, -14.556], [-1.237, 0.801, -14.458], [-3.886, 2.078, -14.479], [0.774, 4.768, -14.512], [-1.895, 6.104, -14.518], [-4.91, 10.142, -14.535], [-4.22, 4.743, -14.493], [0.428, 7.432, -14.515], [-2.221, 8.782, -14.487], [-6.918, 6.078, -14.488], [-1.545, 3.436, -14.472], [-5.896, 8.096, -12.464], [-5.235, 2.777, -12.404], [-3.261, 6.787, -12.414], [-3.626, 9.489, -12.385], [1.781, 6.956, -12.385], [-7.715, 4.116, -12.286], [-0.584, 5.48, -12.377], [-2.868, 4.135, -12.327], [-5.482, 5.498, -12.275], [-0.998, 8.097, -12.254], [-0.174, 2.713, -12.166], [-2.828, 1.507, -11.951], [0.995, 5.152, -10.517], [-2.052, 6.029, -10.31], [-4.416, 7.707, -10.313], [-4.823, 10.494, -10.181], [-2.052, 10.061, -10.131], [-6.51, 5.926, -9.904], [-1.372, 2.182, -9.864], [-1.925, 8.007, -8.729], [-2.048, 4.16, -8.603], [2.247, 8.135, -8.559], [-6.113, 3.938, -8.511], [1.777, 3.947, -8.434], [0.076, 8.016, -7.25], [-3.98, 8.014, -7.199], [-4.042, 4.015, -7.182], [-0.154, 4.065, -6.999], [-7.986, 4.018, -6.959], [0.008, 10.023, -5.746], [-4.018, 6.009, -5.726], [-4.014, 9.986, -5.677], [-0.005, 2.035, -5.623], [0.006, 6.097, -5.676], [2.007, 6.02, -4.257], [-2.007, 2.007, -4.257], [-2.007, 6.02, -4.257], [-2.007, 10.033, -4.257], [-6.02, 6.02, -4.257], [2.007, 8.027, -2.838], [-2.007, 4.013, -2.838], [-2.007, 8.027, -2.838], [-6.02, 4.013, -2.838], [-6.02, 8.027, -2.838], [-4.013, 8.027, -1.419], [0.0, 0.0, -1.419], [0.0, 4.013, -1.419], [0.0, 8.027, -1.419], [-4.013, 4.013, -1.419], [-4.013, 10.033, 0.0], [0.0, 2.007, 0.0], [0.0, 6.02, 0.0], [0.0, 10.033, 0.0], [-4.013, 6.02, 0.0], [-2.007, 6.02, 1.419], [-2.007, 10.033, 1.419], [-6.02, 6.02, 1.419], [2.007, 6.02, 1.419], [-2.007, 2.007, 1.419], [-2.007, 8.027, 2.838], [-6.02, 4.013, 2.838], [-6.02, 8.027, 2.838], [2.007, 8.027, 2.838], [-2.007, 4.013, 2.838], [0.0, 4.013, 4.257], [0.0, 8.027, 4.257], [-4.013, 4.013, 4.257], [-4.013, 8.027, 4.257], [0.0, 0.0, 4.257], [-0.029, 6.02, 5.76], [-0.053, 9.984, 5.687], [-4.067, 6.094, 5.679], [-3.996, 10.039, 5.746], [-0.127, 1.986, 5.648], [-3.925, 4.12, 7.143], [-6.223, 5.828, 7.173], [-2.035, 10.684, 7.209], [1.983, 6.095, 7.274], [-2.02, 2.064, 7.262], [-1.818, 5.588, 7.505], [-6.072, 7.919, 8.751], [1.237, 8.046, 8.921], [-3.875, 9.717, 8.9], [-2.948, 7.265, 9.049], [-7.497, 4.251, 9.133], [-1.175, 9.256, 9.188], [-0.069, 5.713, 9.276], [-0.425, 2.588, 9.359], [-4.913, 5.244, 9.434], [-3.298, 3.263, 9.515], [-4.59, 7.114, 11.183], [2.778, 8.365, 11.203], [0.762, 4.271, 11.286], [-1.987, 5.64, 11.304], [-2.466, 11.007, 11.288], [-6.896, 5.622, 11.364], [0.468, 6.988, 11.411], [-2.232, 8.35, 11.365], [0.144, 9.623, 11.438], [-4.924, 9.778, 11.333], [-1.604, 2.983, 11.454], [-4.238, 4.301, 11.618], [-3.91, 11.63, 13.462], [-5.919, 7.661, 13.501], [-0.571, 4.98, 13.502], [-3.235, 6.352, 13.514], [1.464, 8.97, 13.537], [-1.241, 10.295, 13.562], [-0.904, 7.631, 13.517], [-0.232, 2.285, 13.503], [-5.582, 4.998, 13.54], [1.751, 6.318, 13.529], [-3.56, 8.976, 13.536], [-2.904, 3.642, 13.609], [-2.242, 8.315, 15.705], [-4.247, 4.307, 15.708], [-4.913, 9.651, 15.679], [-6.926, 5.635, 15.685], [0.439, 6.973, 15.691], [-1.565, 2.962, 15.701], [-4.574, 6.986, 15.692], [-2.574, 10.983, 15.69], [0.764, 4.303, 15.68], [2.777, 8.311, 15.681], [-1.901, 5.657, 15.694], [0.096, 9.637, 15.7], [-3.241, 6.315, 17.851], [-1.24, 10.314, 17.85], [-5.917, 7.648, 17.837], [-3.914, 11.652, 17.84], [-0.565, 4.976, 17.842], [1.438, 8.977, 17.843], [-5.586, 4.969, 17.841], [-3.576, 8.984, 17.841], [-0.235, 2.292, 17.831], [1.772, 6.309, 17.832], [-2.909, 3.634, 17.841], [-0.903, 7.648, 17.85], [-4.251, 4.296, 19.994], [-2.235, 8.319, 20.016], [-6.923, 5.634, 19.984], [-4.91, 9.648, 20.003], [-1.577, 2.964, 19.984], [0.432, 6.983, 19.997], [-2.579, 10.985, 20.0], [-4.58, 6.98, 19.995], [2.776, 8.311, 19.977], [0.77, 4.302, 19.969], [0.097, 9.645, 20.0], [-1.902, 5.657, 19.994]]}, "structure_relaxed_in_r2scan": {"lattice_angstrom": [[4.013, 8.027, 0.0], [-8.027, 4.013, 0.0], [-3.693, -1.125, 36.596]], "species": ["Ti", "Ti", "Ti", "Ti", "Ti", "Ti", "Ru", "Ru", "Ru", "Ru", "Ru", "Ru", "Ru", "Ru", "Ru", "Ti", "Ti", "Ge", "Ru", "Ti", "Ti", "Ti", "Ti", "Ge", "Ge", "Ge", "Ti", "Ge", "Ge", "Ge", "Ge", "Ge", "Ge", "Ge", "Ge", "Ge", "Ge", "Ge", "Ge", "Ge", "Ge", "Ge", "Ge", "Ge", "Ge", "Ge", "Ge", "Ge", "Ge", "Ge", "Ge", "Ge", "Ge", "Ge", "Ge", "Ge", "Ge", "Ge", "Ge", "Ge", "Ge", "Ge", "Ge", "Ge", "Ge", "Ge", "Ge", "Ge", "Ge", "Ge", "Ge", "Ge", "Ge", "Ge", "Ge", "Ge", "Ge", "Ge", "Ge", "Ge", "Ge", "Ge", "Ge", "Ge", "Ge", "Ge", "Ti", "Ge", "Ge", "Ge", "Ge", "Ge", "Ge", "Ge", "Ti", "Ge", "Ge", "Ge", "Ge", "Ge", "Ge", "Ge", "Ti", "Ti", "Ti", "Ti", "Ti", "Ru", "Ru", "Ru", "Ti", "Ge", "Ru", "Ru", "Ru", "Ru", "Ru", "Ru", "Ru", "Ru", "Ti", "Ti", "Ti", "Ti", "Ti", "Ti", "Ru", "Ru", "Ru", "Ru", "Ru", "Ru", "Ti", "Ti", "Ti", "Ti", "Ti", "Ti", "Ru", "Ru", "Ru", "Ru", "Ru", "Ru", "Ti", "Ti", "Ti", "Ti", "Ti", "Ti", "Ru", "Ru", "Ru", "Ru", "Ru", "Ru", "Ti", "Ti", "Ti", "Ti", "Ti", "Ti"], "cartesian_positions_angstrom": [[-6.539, 3.422, -14.564], [-4.57, 7.42, -14.57], [-1.239, 0.772, -14.462], [-3.893, 2.082, -14.493], [0.782, 4.76, -14.516], [-1.894, 6.095, -14.52], [-4.907, 10.139, -14.505], [-4.216, 4.756, -14.467], [0.431, 7.442, -14.478], [-2.235, 8.756, -14.484], [-6.918, 6.085, -14.448], [-1.557, 3.418, -14.404], [-5.87, 8.107, -12.444], [-5.217, 2.793, -12.38], [-3.24, 6.8, -12.39], [-3.606, 9.443, -12.409], [1.793, 6.891, -12.342], [-7.739, 4.102, -12.298], [-0.562, 5.483, -12.343], [-2.892, 4.148, -12.3], [-5.494, 5.509, -12.248], [-0.936, 8.081, -12.291], [-0.15, 2.718, -12.139], [-2.783, 1.482, -12.032], [0.953, 5.128, -10.472], [-2.029, 6.028, -10.302], [-4.505, 7.645, -10.355], [-4.864, 10.41, -10.122], [-2.098, 10.059, -10.135], [-6.535, 5.9, -9.884], [-1.323, 2.186, -9.849], [-1.916, 8.012, -8.717], [-2.07, 4.149, -8.603], [2.249, 8.139, -8.552], [-6.121, 3.92, -8.494], [1.776, 3.909, -8.397], [0.088, 8.021, -7.231], [-3.982, 8.021, -7.192], [-4.049, 4.013, -7.163], [-0.174, 4.071, -6.986], [-7.99, 4.026, -6.943], [0.01, 10.023, -5.734], [-4.019, 6.016, -5.718], [-4.019, 9.994, -5.668], [-0.004, 2.037, -5.613], [0.009, 6.098, -5.667], [2.007, 6.02, -4.257], [-2.007, 2.007, -4.257], [-2.007, 6.02, -4.257], [-2.007, 10.033, -4.257], [-6.02, 6.02, -4.257], [2.007, 8.027, -2.838], [-2.007, 4.013, -2.838], [-2.007, 8.027, -2.838], [-6.02, 4.013, -2.838], [-6.02, 8.027, -2.838], [-4.013, 8.027, -1.419], [0.0, 0.0, -1.419], [0.0, 4.013, -1.419], [0.0, 8.027, -1.419], [-4.013, 4.013, -1.419], [-4.013, 10.033, 0.0], [0.0, 2.007, 0.0], [0.0, 6.02, 0.0], [0.0, 10.033, 0.0], [-4.013, 6.02, 0.0], [-2.007, 6.02, 1.419], [-2.007, 10.033, 1.419], [-6.02, 6.02, 1.419], [2.007, 6.02, 1.419], [-2.007, 2.007, 1.419], [-2.007, 8.027, 2.838], [-6.02, 4.013, 2.838], [-6.02, 8.027, 2.838], [2.007, 8.027, 2.838], [-2.007, 4.013, 2.838], [0.0, 4.013, 4.257], [0.0, 8.027, 4.257], [-4.013, 4.013, 4.257], [-4.013, 8.027, 4.257], [0.0, 0.0, 4.257], [-0.017, 6.026, 5.77], [-0.061, 10.0, 5.665], [-4.024, 6.089, 5.668], [-3.994, 10.025, 5.752], [-0.127, 1.986, 5.659], [-3.91, 4.13, 7.146], [-6.18, 5.883, 7.148], [-2.042, 10.77, 7.165], [1.984, 6.106, 7.303], [-2.021, 2.077, 7.265], [-1.789, 5.564, 7.532], [-6.038, 7.934, 8.798], [1.319, 8.07, 8.928], [-3.817, 9.724, 8.817], [-2.974, 7.267, 9.022], [-7.597, 4.241, 9.142], [-1.205, 9.29, 9.174], [-0.04, 5.754, 9.277], [-0.377, 2.592, 9.34], [-5.009, 5.224, 9.433], [-3.248, 3.31, 9.495], [-4.588, 7.067, 11.201], [2.776, 8.378, 11.271], [0.773, 4.238, 11.314], [-1.974, 5.647, 11.327], [-2.495, 11.024, 11.298], [-6.903, 5.606, 11.38], [0.478, 6.984, 11.412], [-2.243, 8.353, 11.35], [0.114, 9.618, 11.428], [-4.909, 9.76, 11.324], [-1.611, 3.005, 11.401], [-4.254, 4.291, 11.584], [-3.918, 11.634, 13.463], [-5.912, 7.657, 13.468], [-0.577, 4.965, 13.476], [-3.237, 6.335, 13.491], [1.455, 8.987, 13.511], [-1.242, 10.297, 13.534], [-0.903, 7.628, 13.522], [-0.231, 2.289, 13.523], [-5.588, 4.996, 13.552], [1.754, 6.31, 13.543], [-3.558, 8.964, 13.545], [-2.908, 3.637, 13.606], [-2.241, 8.309, 15.67], [-4.247, 4.304, 15.684], [-4.914, 9.65, 15.663], [-6.924, 5.639, 15.652], [0.438, 6.976, 15.658], [-1.566, 2.966, 15.675], [-4.574, 6.981, 15.669], [-2.577, 10.987, 15.661], [0.768, 4.302, 15.655], [2.775, 8.312, 15.66], [-1.897, 5.65, 15.666], [0.093, 9.64, 15.676], [-3.245, 6.306, 17.82], [-1.239, 10.318, 17.822], [-5.918, 7.649, 17.807], [-3.913, 11.656, 17.811], [-0.567, 4.975, 17.808], [1.436, 8.983, 17.815], [-5.586, 4.967, 17.815], [-3.576, 8.985, 17.81], [-0.235, 2.293, 17.806], [1.774, 6.308, 17.804], [-2.908, 3.631, 17.819], [-0.901, 7.647, 17.827], [-4.254, 4.292, 19.972], [-2.235, 8.316, 19.98], [-6.922, 5.633, 19.943], [-4.908, 9.651, 19.961], [-1.58, 2.963, 19.958], [0.433, 6.99, 19.964], [-2.577, 10.983, 19.965], [-4.581, 6.98, 19.958], [2.774, 8.312, 19.95], [0.77, 4.305, 19.938], [0.093, 9.647, 19.978], [-1.905, 5.65, 19.961]]}}, {"contact_face": "(100)", "contact_strains_percent": [3.5, 3.5], "area_angstrom2": 80.5, "formula": "Ge78Ru40Ti33", "electron_barrier_eV": 0.6, "hole_barrier_eV": 0.05, "interface_energy_J_per_m2": 1.49, "rough_electron_barriers_at_the_semiconductors_upper_and_lower_faces_from_the_field_in_its_middle_eV": [0.54, 0.66], "k_mesh": [4, 4, 1], "largest_force_eV_per_angstrom": 0.1, "relaxation_settled": true, "thickest_mixed_layer_angstrom": 0.3, "contact_atoms": 73, "contact_atoms_over_3.6_angstrom_from_the_semiconductors": 42, "structure_from_the_learned_potential": {"lattice_angstrom": [[4.013, 8.027, 0.0], [-8.027, 4.013, 0.0], [4.427, 2.234, 35.379]], "species": ["Ru", "Ru", "Ru", "Ru", "Ru", "Ru", "Ru", "Ru", "Ti", "Ti", "Ti", "Ti", "Ti", "Ti", "Ti", "Ti", "Ru", "Ru", "Ru", "Ru", "Ru", "Ru", "Ru", "Ru", "Ge", "Ge", "Ge", "Ge", "Ge", "Ge", "Ge", "Ge", "Ge", "Ge", "Ge", "Ge", "Ge", "Ge", "Ge", "Ge", "Ge", "Ge", "Ge", "Ge", "Ge", "Ge", "Ge", "Ge", "Ge", "Ge", "Ge", "Ge", "Ge", "Ge", "Ge", "Ge", "Ge", "Ge", "Ge", "Ge", "Ge", "Ge", "Ge", "Ge", "Ge", "Ge", "Ge", "Ge", "Ge", "Ge", "Ge", "Ge", "Ge", "Ge", "Ge", "Ge", "Ge", "Ge", "Ge", "Ge", "Ge", "Ge", "Ge", "Ge", "Ge", "Ge", "Ge", "Ge", "Ge", "Ge", "Ge", "Ge", "Ge", "Ge", "Ge", "Ge", "Ge", "Ti", "Ge", "Ge", "Ge", "Ge", "Ge", "Ru", "Ru", "Ru", "Ru", "Ru", "Ru", "Ru", "Ru", "Ti", "Ti", "Ti", "Ti", "Ti", "Ti", "Ti", "Ti", "Ru", "Ru", "Ru", "Ru", "Ru", "Ru", "Ru", "Ru", "Ti", "Ti", "Ti", "Ti", "Ti", "Ti", "Ti", "Ti", "Ru", "Ru", "Ru", "Ru", "Ru", "Ru", "Ru", "Ru", "Ti", "Ti", "Ti", "Ti", "Ti", "Ti", "Ti", "Ti"], "cartesian_positions_angstrom": [[-0.071, 0.396, -14.144], [1.936, 4.41, -14.093], [0.927, 7.421, -14.136], [-1.077, 3.414, -14.12], [-5.086, 5.416, -14.093], [-4.092, 2.408, -14.109], [-3.081, 9.427, -14.09], [-2.082, 6.418, -14.093], [2.943, 6.41, -12.632], [-2.1, 1.409, -12.643], [0.926, 2.411, -12.629], [-0.075, 5.418, -12.629], [-3.083, 4.411, -12.582], [-6.083, 3.412, -12.577], [-4.089, 7.419, -12.556], [-1.095, 8.421, -12.585], [-0.056, 0.414, -11.206], [1.937, 4.404, -11.021], [0.904, 7.418, -11.177], [-1.097, 3.416, -11.118], [-4.085, 2.373, -11.088], [-5.071, 5.405, -11.063], [-3.083, 9.452, -11.047], [-2.09, 6.424, -11.065], [-2.058, 1.488, -9.826], [2.917, 6.428, -9.83], [-3.193, 4.347, -9.665], [0.927, 2.236, -9.808], [-3.938, 7.437, -9.669], [-1.026, 8.44, -9.652], [-0.14, 5.479, -9.799], [-6.189, 3.44, -9.576], [2.198, 7.934, -7.984], [1.385, 4.043, -8.264], [-3.184, 4.041, -7.144], [-0.129, 8.013, -7.186], [-7.566, 4.037, -7.125], [-4.316, 7.967, -7.207], [-0.623, 4.003, -6.812], [0.03, 10.061, -5.783], [-3.99, 5.984, -5.761], [-3.981, 10.032, -5.749], [0.004, 1.949, -5.62], [-0.054, 6.068, -5.637], [2.007, 6.02, -4.257], [-2.007, 2.007, -4.257], [-2.007, 6.02, -4.257], [-2.007, 10.033, -4.257], [-6.02, 6.02, -4.257], [2.007, 8.027, -2.838], [-2.007, 4.013, -2.838], [-2.007, 8.027, -2.838], [-6.02, 4.013, -2.838], [-6.02, 8.027, -2.838], [-4.013, 8.027, -1.419], [0.0, 0.0, -1.419], [0.0, 4.013, -1.419], [0.0, 8.027, -1.419], [-4.013, 4.013, -1.419], [-4.013, 10.033, 0.0], [0.0, 2.007, 0.0], [0.0, 6.02, 0.0], [0.0, 10.033, 0.0], [-4.013, 6.02, 0.0], [-2.007, 6.02, 1.419], [-2.007, 10.033, 1.419], [-6.02, 6.02, 1.419], [2.007, 6.02, 1.419], [-2.007, 2.007, 1.419], [-2.007, 8.027, 2.838], [-6.02, 4.013, 2.838], [-6.02, 8.027, 2.838], [2.007, 8.027, 2.838], [-2.007, 4.013, 2.838], [0.0, 4.013, 4.257], [0.0, 8.027, 4.257], [-4.013, 4.013, 4.257], [-4.013, 8.027, 4.257], [0.0, 0.0, 4.257], [0.015, 6.022, 5.695], [0.032, 10.025, 5.711], [-4.12, 6.013, 5.644], [-3.904, 10.04, 5.661], [-0.05, 2.008, 5.716], [2.13, 6.02, 7.035], [-2.116, 6.018, 7.01], [-6.08, 5.897, 7.147], [-2.027, 1.961, 7.227], [-1.94, 10.1, 7.187], [-5.882, 7.972, 8.385], [-1.976, 8.022, 8.462], [2.267, 7.886, 8.624], [-2.387, 4.085, 8.52], [-6.056, 4.01, 8.814], [-0.008, 4.413, 9.389], [0.114, 7.479, 9.707], [-3.939, 11.6, 10.537], [-1.845, 5.734, 10.576], [-4.593, 4.649, 10.759], [-3.69, 1.69, 10.866], [-0.614, 2.506, 10.829], [-2.707, 8.6, 10.799], [-5.596, 7.774, 10.86], [0.273, 4.623, 12.083], [-4.558, 9.672, 12.15], [-6.63, 5.66, 12.144], [-3.683, 6.63, 12.145], [-0.687, 7.617, 12.16], [-2.673, 3.662, 12.164], [-1.621, 10.628, 12.17], [2.385, 8.719, 12.203], [1.359, 6.632, 13.537], [-3.667, 11.68, 13.577], [-1.645, 5.641, 13.647], [-0.65, 2.629, 13.628], [-5.707, 7.66, 13.632], [-4.69, 4.625, 13.638], [0.331, 9.638, 13.661], [-2.676, 8.669, 13.641], [0.352, 4.647, 15.147], [-4.681, 9.664, 15.153], [-6.679, 5.64, 15.151], [-0.654, 7.647, 15.169], [-1.669, 10.662, 15.166], [-3.676, 6.647, 15.16], [-2.667, 3.632, 15.172], [2.346, 8.637, 15.172], [-5.676, 7.652, 16.674], [-4.676, 4.64, 16.687], [-1.666, 5.644, 16.692], [-0.663, 2.629, 16.683], [-3.678, 11.66, 16.671], [-2.671, 8.652, 16.684], [0.343, 9.653, 16.7], [1.344, 6.647, 16.66], [-4.675, 9.656, 18.205], [-3.67, 6.644, 18.202], [-0.661, 7.648, 18.22], [0.341, 4.639, 18.207], [-6.682, 5.641, 18.202], [-1.664, 10.658, 18.22], [-2.667, 3.634, 18.223], [2.348, 8.652, 18.22], [-5.679, 7.649, 19.704], [-4.677, 4.642, 19.714], [-1.668, 5.643, 19.728], [-0.661, 2.633, 19.725], [-3.674, 11.663, 19.711], [-2.67, 8.65, 19.715], [0.341, 9.655, 19.742], [1.342, 6.646, 19.722]]}, "structure_relaxed_in_r2scan": {"lattice_angstrom": [[4.013, 8.027, 0.0], [-8.027, 4.013, 0.0], [4.446, 2.237, 35.27]], "species": ["Ru", "Ru", "Ru", "Ru", "Ru", "Ru", "Ru", "Ru", "Ti", "Ti", "Ti", "Ti", "Ti", "Ti", "Ti", "Ti", "Ru", "Ru", "Ru", "Ru", "Ru", "Ru", "Ru", "Ru", "Ge", "Ge", "Ge", "Ge", "Ge", "Ge", "Ge", "Ge", "Ge", "Ge", "Ge", "Ge", "Ge", "Ge", "Ge", "Ge", "Ge", "Ge", "Ge", "Ge", "Ge", "Ge", "Ge", "Ge", "Ge", "Ge", "Ge", "Ge", "Ge", "Ge", "Ge", "Ge", "Ge", "Ge", "Ge", "Ge", "Ge", "Ge", "Ge", "Ge", "Ge", "Ge", "Ge", "Ge", "Ge", "Ge", "Ge", "Ge", "Ge", "Ge", "Ge", "Ge", "Ge", "Ge", "Ge", "Ge", "Ge", "Ge", "Ge", "Ge", "Ge", "Ge", "Ge", "Ge", "Ge", "Ge", "Ge", "Ge", "Ge", "Ge", "Ge", "Ge", "Ge", "Ti", "Ge", "Ge", "Ge", "Ge", "Ge", "Ru", "Ru", "Ru", "Ru", "Ru", "Ru", "Ru", "Ru", "Ti", "Ti", "Ti", "Ti", "Ti", "Ti", "Ti", "Ti", "Ru", "Ru", "Ru", "Ru", "Ru", "Ru", "Ru", "Ru", "Ti", "Ti", "Ti", "Ti", "Ti", "Ti", "Ti", "Ti", "Ru", "Ru", "Ru", "Ru", "Ru", "Ru", "Ru", "Ru", "Ti", "Ti", "Ti", "Ti", "Ti", "Ti", "Ti", "Ti"], "cartesian_positions_angstrom": [[-0.096, 0.397, -14.125], [1.91, 4.41, -14.071], [0.909, 7.423, -14.119], [-1.097, 3.41, -14.104], [-5.111, 5.42, -14.083], [-4.109, 2.41, -14.106], [-3.109, 9.422, -14.085], [-2.109, 6.418, -14.098], [2.907, 6.413, -12.606], [-2.115, 1.39, -12.616], [0.909, 2.425, -12.596], [-0.091, 5.416, -12.617], [-3.106, 4.417, -12.585], [-6.105, 3.408, -12.594], [-4.13, 7.432, -12.558], [-1.116, 8.422, -12.597], [-0.058, 0.391, -11.195], [1.888, 4.4, -10.936], [0.842, 7.415, -11.145], [-1.127, 3.437, -11.082], [-4.116, 2.363, -11.08], [-5.087, 5.396, -11.031], [-3.103, 9.445, -11.019], [-2.139, 6.441, -11.077], [-2.09, 1.518, -9.804], [2.923, 6.436, -9.816], [-3.188, 4.35, -9.652], [0.855, 2.164, -9.731], [-3.943, 7.394, -9.644], [-1.077, 8.439, -9.637], [-0.227, 5.513, -9.756], [-6.18, 3.456, -9.575], [2.176, 7.95, -7.993], [1.424, 4.037, -8.301], [-3.165, 4.041, -7.142], [-0.15, 7.998, -7.181], [-7.569, 4.062, -7.145], [-4.329, 7.953, -7.189], [-0.594, 4.024, -6.839], [0.04, 10.05, -5.781], [-3.99, 5.974, -5.748], [-3.98, 10.05, -5.759], [0.014, 1.971, -5.623], [-0.046, 6.066, -5.63], [2.007, 6.02, -4.257], [-2.007, 2.007, -4.257], [-2.007, 6.02, -4.257], [-2.007, 10.033, -4.257], [-6.02, 6.02, -4.257], [2.007, 8.027, -2.838], [-2.007, 4.013, -2.838], [-2.007, 8.027, -2.838], [-6.02, 4.013, -2.838], [-6.02, 8.027, -2.838], [-4.013, 8.027, -1.419], [0.0, 0.0, -1.419], [0.0, 4.013, -1.419], [0.0, 8.027, -1.419], [-4.013, 4.013, -1.419], [-4.013, 10.033, 0.0], [0.0, 2.007, 0.0], [0.0, 6.02, 0.0], [0.0, 10.033, 0.0], [-4.013, 6.02, 0.0], [-2.007, 6.02, 1.419], [-2.007, 10.033, 1.419], [-6.02, 6.02, 1.419], [2.007, 6.02, 1.419], [-2.007, 2.007, 1.419], [-2.007, 8.027, 2.838], [-6.02, 4.013, 2.838], [-6.02, 8.027, 2.838], [2.007, 8.027, 2.838], [-2.007, 4.013, 2.838], [0.0, 4.013, 4.257], [0.0, 8.027, 4.257], [-4.013, 4.013, 4.257], [-4.013, 8.027, 4.257], [0.0, 0.0, 4.257], [0.028, 6.029, 5.705], [0.036, 10.025, 5.708], [-4.111, 6.007, 5.648], [-3.91, 10.04, 5.657], [-0.047, 2.007, 5.712], [2.144, 6.034, 7.059], [-2.107, 5.999, 7.01], [-6.09, 5.896, 7.148], [-2.019, 1.945, 7.233], [-1.937, 10.115, 7.17], [-5.883, 7.97, 8.396], [-1.929, 8.031, 8.445], [2.256, 7.883, 8.691], [-2.345, 4.066, 8.528], [-6.073, 4.011, 8.834], [0.019, 4.516, 9.436], [0.097, 7.413, 9.746], [-3.922, 11.583, 10.554], [-1.916, 5.741, 10.52], [-4.557, 4.679, 10.726], [-3.687, 1.721, 10.831], [-0.642, 2.539, 10.826], [-2.7, 8.589, 10.786], [-5.585, 7.752, 10.845], [0.236, 4.596, 12.095], [-4.54, 9.645, 12.152], [-6.616, 5.673, 12.11], [-3.684, 6.636, 12.174], [-0.667, 7.633, 12.176], [-2.693, 3.663, 12.204], [-1.624, 10.62, 12.146], [2.381, 8.732, 12.184], [1.354, 6.623, 13.553], [-3.661, 11.684, 13.575], [-1.65, 5.651, 13.657], [-0.66, 2.641, 13.622], [-5.698, 7.657, 13.629], [-4.687, 4.626, 13.633], [0.334, 9.638, 13.642], [-2.662, 8.661, 13.636], [0.346, 4.648, 15.138], [-4.683, 9.661, 15.144], [-6.685, 5.645, 15.146], [-0.656, 7.644, 15.166], [-1.672, 10.666, 15.162], [-3.681, 6.645, 15.161], [-2.666, 3.633, 15.177], [2.346, 8.64, 15.15], [-5.68, 7.656, 16.646], [-4.676, 4.643, 16.647], [-1.67, 5.648, 16.661], [-0.669, 2.636, 16.643], [-3.68, 11.663, 16.625], [-2.673, 8.653, 16.649], [0.341, 9.654, 16.659], [1.345, 6.649, 16.621], [-4.68, 9.659, 18.16], [-3.673, 6.648, 18.16], [-0.664, 7.65, 18.175], [0.336, 4.642, 18.157], [-6.691, 5.644, 18.154], [-1.668, 10.658, 18.174], [-2.674, 3.638, 18.175], [2.343, 8.655, 18.164], [-5.682, 7.652, 19.653], [-4.679, 4.644, 19.664], [-1.67, 5.645, 19.669], [-0.667, 2.634, 19.662], [-3.681, 11.665, 19.652], [-2.677, 8.65, 19.664], [0.338, 9.654, 19.678], [1.339, 6.646, 19.659]]}}, {"contact_face": "(210)", "contact_strains_percent": [6.9, -4.4], "area_angstrom2": 64.4, "formula": "Ge60Ru27Ti28", "electron_barrier_eV": 0.58, "hole_barrier_eV": 0.07, "interface_energy_J_per_m2": 1.17, "rough_electron_barriers_at_the_semiconductors_upper_and_lower_faces_from_the_field_in_its_middle_eV": [0.64, 0.53], "k_mesh": [4, 4, 1], "largest_force_eV_per_angstrom": 0.119, "relaxation_settled": true, "thickest_mixed_layer_angstrom": 1.6, "contact_atoms": 55, "contact_atoms_over_3.6_angstrom_from_the_semiconductors": 25, "structure_from_the_learned_potential": {"lattice_angstrom": [[-8.027, 0.0, 0.0], [-4.013, -8.027, 0.0], [0.664, -2.816, 33.582]], "species": ["Ti", "Ti", "Ti", "Ru", "Ru", "Ru", "Ti", "Ti", "Ti", "Ru", "Ru", "Ru", "Ge", "Ti", "Ti", "Ge", "Ge", "Ti", "Ge", "Ge", "Ti", "Ge", "Ge", "Ge", "Ge", "Ge", "Ge", "Ge", "Ge", "Ge", "Ge", "Ge", "Ge", "Ge", "Ge", "Ge", "Ge", "Ge", "Ge", "Ge", "Ge", "Ge", "Ge", "Ge", "Ge", "Ge", "Ge", "Ge", "Ge", "Ge", "Ge", "Ge", "Ge", "Ge", "Ge", "Ge", "Ge", "Ge", "Ge", "Ge", "Ge", "Ge", "Ge", "Ge", "Ge", "Ge", "Ge", "Ge", "Ge", "Ge", "Ge", "Ge", "Ge", "Ti", "Ti", "Ge", "Ru", "Ru", "Ru", "Ti", "Ge", "Ge", "Ru", "Ru", "Ru", "Ti", "Ti", "Ti", "Ru", "Ru", "Ru", "Ti", "Ti", "Ti", "Ru", "Ru", "Ru", "Ti", "Ti", "Ti", "Ru", "Ru", "Ru", "Ti", "Ti", "Ti", "Ru", "Ru", "Ru", "Ti", "Ti", "Ti", "Ru", "Ru", "Ru"], "cartesian_positions_angstrom": [[-3.571, -0.098, -13.806], [-8.924, -5.461, -13.859], [-2.254, -2.752, -13.827], [-3.562, -4.874, -13.192], [-10.27, -7.616, -13.129], [-4.922, -2.246, -13.005], [-4.897, -6.98, -12.405], [-6.276, -4.345, -12.391], [-7.664, -1.711, -12.351], [-8.992, -3.887, -11.91], [-7.598, -6.472, -11.825], [-2.329, -1.196, -11.771], [-10.402, -5.991, -11.305], [-3.495, -3.425, -10.97], [-4.917, -0.335, -10.961], [-6.079, -2.455, -10.366], [-5.482, -5.776, -10.138], [-11.936, -8.107, -9.906], [-9.093, -2.368, -9.884], [-6.644, -7.932, -9.577], [-8.472, -5.279, -9.71], [-2.269, -4.149, -8.373], [-6.16, -4.044, -8.482], [-9.85, -7.332, -8.517], [-4.068, -7.96, -7.322], [-3.87, 0.01, -7.258], [-8.188, -4.031, -6.989], [-4.205, -4.0, -6.936], [-4.035, -6.099, -5.689], [-7.996, -6.085, -5.67], [-8.014, -1.901, -5.741], [-4.026, -1.918, -5.685], [-6.02, -2.007, -4.257], [-2.007, -2.007, -4.257], [-6.02, -6.02, -4.257], [-10.033, -6.02, -4.257], [-6.02, 0.0, -2.838], [-2.007, 0.0, -2.838], [-6.02, -4.013, -2.838], [-10.033, -4.013, -2.838], [-4.013, -4.013, -1.419], [-8.027, -4.013, -1.419], [0.0, 0.0, -1.419], [-4.013, 0.0, -1.419], [-4.013, -2.007, 0.0], [-8.027, -2.007, 0.0], [-4.013, -6.02, 0.0], [-8.027, -6.02, 0.0], [-10.033, -6.02, 1.419], [-6.02, -6.02, 1.419], [-6.02, -2.007, 1.419], [-2.007, -2.007, 1.419], [-10.033, -4.013, 2.838], [-6.02, -4.013, 2.838], [-6.02, 0.0, 2.838], [-2.007, 0.0, 2.838], [-8.027, -8.027, 4.257], [-4.013, -8.027, 4.257], [-4.013, -4.013, 4.257], [-8.027, -4.013, 4.257], [-8.013, -6.066, 5.694], [-4.0, -5.999, 5.62], [-4.076, -1.984, 5.778], [-7.994, -2.006, 5.657], [-10.067, -6.15, 7.061], [-5.957, -6.027, 7.082], [-1.944, -1.956, 7.1], [-6.136, -1.946, 7.273], [-9.928, -4.124, 8.408], [-5.28, -7.973, 8.495], [-6.393, -4.094, 8.56], [-10.594, -7.924, 8.758], [-4.132, -3.46, 9.248], [-1.609, -2.108, 10.202], [-8.245, -5.057, 10.277], [-7.085, -7.716, 10.338], [-9.52, -7.273, 10.981], [-2.692, -4.498, 11.027], [-4.036, -1.862, 11.098], [-5.509, -4.038, 11.478], [-6.665, -1.407, 11.639], [-4.019, -6.6, 11.672], [-8.146, -3.39, 12.201], [-1.439, -0.67, 12.258], [-6.855, -6.095, 12.268], [-2.807, -2.896, 12.945], [-9.509, -5.588, 12.967], [-4.156, -0.221, 12.986], [-4.175, -5.036, 13.657], [-5.5, -2.393, 13.671], [-10.851, -7.733, 13.646], [-6.841, -4.497, 14.302], [-8.166, -1.815, 14.275], [-5.484, -7.158, 14.296], [-9.51, -3.963, 15.007], [-2.818, -1.285, 15.006], [-8.173, -6.638, 15.004], [-4.195, -3.434, 15.7], [-5.529, -0.759, 15.693], [-10.877, -6.11, 15.69], [-6.88, -2.904, 16.375], [-0.182, -0.225, 16.353], [-5.538, -5.577, 16.361], [-1.525, -2.365, 17.041], [-6.872, -7.715, 17.028], [-8.213, -5.041, 17.042], [-4.222, -1.843, 17.73], [-9.567, -7.182, 17.703], [-2.884, -4.506, 17.748], [-6.918, -1.304, 18.384], [-4.243, -6.638, 18.419], [-5.588, -3.989, 18.441], [-1.543, -0.75, 19.09], [-6.904, -6.11, 19.097], [-8.25, -3.429, 19.12]]}, "structure_relaxed_in_r2scan": {"lattice_angstrom": [[-8.027, 0.0, 0.0], [-4.013, -8.027, 0.0], [0.668, -2.821, 33.553]], "species": ["Ti", "Ti", "Ti", "Ru", "Ru", "Ru", "Ti", "Ti", "Ti", "Ru", "Ru", "Ru", "Ge", "Ti", "Ti", "Ge", "Ge", "Ti", "Ge", "Ge", "Ti", "Ge", "Ge", "Ge", "Ge", "Ge", "Ge", "Ge", "Ge", "Ge", "Ge", "Ge", "Ge", "Ge", "Ge", "Ge", "Ge", "Ge", "Ge", "Ge", "Ge", "Ge", "Ge", "Ge", "Ge", "Ge", "Ge", "Ge", "Ge", "Ge", "Ge", "Ge", "Ge", "Ge", "Ge", "Ge", "Ge", "Ge", "Ge", "Ge", "Ge", "Ge", "Ge", "Ge", "Ge", "Ge", "Ge", "Ge", "Ge", "Ge", "Ge", "Ge", "Ge", "Ti", "Ti", "Ge", "Ru", "Ru", "Ru", "Ti", "Ge", "Ge", "Ru", "Ru", "Ru", "Ti", "Ti", "Ti", "Ru", "Ru", "Ru", "Ti", "Ti", "Ti", "Ru", "Ru", "Ru", "Ti", "Ti", "Ti", "Ru", "Ru", "Ru", "Ti", "Ti", "Ti", "Ru", "Ru", "Ru", "Ti", "Ti", "Ti", "Ru", "Ru", "Ru"], "cartesian_positions_angstrom": [[-3.572, -0.089, -13.803], [-8.922, -5.445, -13.853], [-2.252, -2.735, -13.816], [-3.56, -4.859, -13.206], [-10.283, -7.595, -13.145], [-4.929, -2.215, -13.008], [-4.916, -6.948, -12.438], [-6.274, -4.296, -12.422], [-7.648, -1.677, -12.362], [-9.003, -3.851, -11.925], [-7.564, -6.441, -11.852], [-2.293, -1.124, -11.738], [-10.389, -5.974, -11.324], [-3.497, -3.459, -10.953], [-4.872, -0.3, -10.983], [-6.01, -2.389, -10.316], [-5.561, -5.741, -10.174], [-11.946, -8.061, -9.932], [-9.041, -2.352, -9.927], [-6.598, -7.962, -9.48], [-8.514, -5.318, -9.7], [-2.277, -4.188, -8.352], [-6.174, -4.028, -8.482], [-9.85, -7.397, -8.494], [-4.088, -7.97, -7.336], [-3.895, -0.03, -7.22], [-8.212, -4.033, -6.978], [-4.216, -4.0, -6.94], [-4.044, -6.106, -5.692], [-7.99, -6.09, -5.672], [-8.016, -1.896, -5.741], [-4.022, -1.948, -5.656], [-6.02, -2.007, -4.257], [-2.007, -2.007, -4.257], [-6.02, -6.02, -4.257], [-10.033, -6.02, -4.257], [-6.02, 0.0, -2.838], [-2.007, 0.0, -2.838], [-6.02, -4.013, -2.838], [-10.033, -4.013, -2.838], [-4.013, -4.013, -1.419], [-8.027, -4.013, -1.419], [0.0, 0.0, -1.419], [-4.013, 0.0, -1.419], [-4.013, -2.007, 0.0], [-8.027, -2.007, 0.0], [-4.013, -6.02, 0.0], [-8.027, -6.02, 0.0], [-10.033, -6.02, 1.419], [-6.02, -6.02, 1.419], [-6.02, -2.007, 1.419], [-2.007, -2.007, 1.419], [-10.033, -4.013, 2.838], [-6.02, -4.013, 2.838], [-6.02, 0.0, 2.838], [-2.007, 0.0, 2.838], [-8.027, -8.027, 4.257], [-4.013, -8.027, 4.257], [-4.013, -4.013, 4.257], [-8.027, -4.013, 4.257], [-8.016, -6.067, 5.684], [-4.015, -5.996, 5.617], [-4.073, -1.984, 5.777], [-7.985, -2.013, 5.662], [-10.075, -6.159, 7.044], [-5.972, -6.035, 7.078], [-1.944, -1.961, 7.102], [-6.122, -1.945, 7.27], [-9.891, -4.136, 8.425], [-5.256, -7.979, 8.485], [-6.398, -4.098, 8.573], [-10.564, -7.921, 8.762], [-4.12, -3.492, 9.283], [-1.632, -2.081, 10.183], [-8.202, -5.066, 10.287], [-7.074, -7.709, 10.314], [-9.482, -7.285, 11.006], [-2.706, -4.52, 11.034], [-4.021, -1.868, 11.095], [-5.535, -4.048, 11.476], [-6.702, -1.412, 11.622], [-4.054, -6.601, 11.626], [-8.146, -3.42, 12.202], [-1.411, -0.671, 12.249], [-6.826, -6.102, 12.277], [-2.779, -2.891, 12.975], [-9.516, -5.598, 12.97], [-4.137, -0.215, 12.992], [-4.15, -5.022, 13.647], [-5.492, -2.395, 13.662], [-10.86, -7.727, 13.648], [-6.847, -4.501, 14.306], [-8.163, -1.816, 14.267], [-5.468, -7.146, 14.292], [-9.512, -3.961, 15.009], [-2.828, -1.288, 15.024], [-8.172, -6.642, 15.018], [-4.192, -3.424, 15.676], [-5.527, -0.755, 15.671], [-10.867, -6.101, 15.682], [-6.881, -2.896, 16.359], [-0.186, -0.212, 16.34], [-5.531, -5.561, 16.347], [-1.524, -2.348, 17.031], [-6.868, -7.704, 17.028], [-8.21, -5.032, 17.044], [-4.216, -1.837, 17.705], [-9.568, -7.169, 17.689], [-2.88, -4.495, 17.733], [-6.918, -1.287, 18.355], [-4.239, -6.613, 18.399], [-5.579, -3.978, 18.415], [-1.53, -0.727, 19.051], [-6.902, -6.089, 19.069], [-8.254, -3.412, 19.102]]}}], "notes_on_the_results": {"notes": ["at hole barriers under 0.02 eV the Fermi level is inside r²SCAN's own valence band, whose holes may hold the barrier up", "in 2 of its 4 cells the two crystals have mixed, so the interface isn't abrupt: the barrier there is that of the mixed layer found, and not of the contact's own crystal and face, and the interface energy includes the heat of that reaction, as far as this thin cell and short search let it go", "the search could add or remove atoms at the chemical potentials given, as if from a reservoir, and the interface energy includes what that gained; had the two crystals been their only source, with pure elements left over, the same cells would give 1.68 J/m², or less if those elements reacted in turn"]}, "run_times": ["structure search with the learned potential PET-MAD, 4 runs (115 to 165 atoms): 445 to 1,007 s each on 16 vCPUs (AMD EPYC, Intel Xeon).", "r²SCAN relaxation in our DFT code, 4 runs (115 to 165 atoms): 131 to 471 s each on 16 vCPUs (AMD EPYC, Intel Xeon).", "r²SCAN single point in our DFT code (165 atoms): 818 s on 60 vCPUs (Intel Xeon).", "r²SCAN single point in our DFT code, 2 runs (151 to 162 atoms): 300 to 370 s each on 60 vCPUs (AMD EPYC, Intel Xeon).", "r²SCAN single point in our DFT code (115 atoms): 186 s on 16 vCPUs (AMD EPYC)."]}